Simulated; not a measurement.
{"formula": "C15H16O2", "space_group": "P2_1", "property": "spin–orbit splittings at the band edges", "method": {"name": "r²SCAN with spin–orbit coupling", "program": "dft", "known_error": "In our tests on 11 semiconductors with no atom heavier than tellurium, r²SCAN's split-off energies were typically 5% under the measured ones (in Carrier and Wei, arXiv:cond-mat/0403409), while its gaps are usually too narrow, and its spin splittings have had only one test against measurement (Sakano et al., arXiv:1205.3005)."}, "notes": ["The bands, and so the gap, were made self-consistent with spin–orbit coupling, with no atom moved.", "Coordinates of k are in the reciprocal axes of the conventional cell.", "The remaining notes are on the crystal's structure and ground state.", "In a crystal of molecules, the gap in r²SCAN+rVV10 was typically 35 to 45% narrower than by G₀W₀ in our tests."], "values": {"r²SCAN_gap_without_the_coupling_eV": 3.55, "r²SCAN_gap_with_the_coupling_eV": 3.55, "valence_top_at": "near k = (0.5, 0.17, 0)", "conduction_bottom_at": "near k = (0.25, 0, −0.25)", "valence_spin_splitting_meV": 0, "valence_spin_splitting_coefficient_α_eV_Å": "under 0.05", "conduction_spin_splitting_meV": 0}, "structure": {"cell": {"a": 8.103, "b": 7.51, "c": 8.835, "beta": 104.47}, "sites": [["C", "2a", 0.0148, 0, 0.2839], ["C", "2a", 0.0453, 0.5598, 0.8845], ["C", "2a", 0.1019, 0.5133, 0.4712], ["C", "2a", 0.1364, 0.7372, 0.8677], ["C", "2a", 0.1358, 0.5262, 0.6462], ["C", "2a", 0.2, 0.4374, 0.9732], ["C", "2a", 0.2286, 0.6904, 0.7384], ["C", "2a", 0.2346, 0.2997, 0.8603], ["C", "2a", 0.2663, 0.5362, 0.4191], ["C", "2a", 0.2813, 0.7478, 0.0152], ["C", "2a", 0.292, 0.4026, 0.7361], ["C", "2a", 0.3543, 0.5643, 0.9951], ["C", "2a", 0.3683, 0.2926, 0.6278], ["C", "2a", 0.3792, 0.5709, 0.8255], ["C", "2a", 0.4045, 0.3974, 0.4904], ["H", "2a", 0.0086, 0.6141, 0.4161], ["H", "2a", 0.0556, 0.0666, 0.0539], ["H", "2a", 0.0424, 0.3841, 0.4343], ["H", "2a", 0.0528, 0.8525, 0.8412], ["H", "2a", 0.1783, 0.379, 0.0793], ["H", "2a", 0.2381, 0.7621, 0.1223], ["H", "2a", 0.2377, 0.5321, 0.2917], ["H", "2a", 0.2545, 0.8041, 0.6711], ["H", "2a", 0.2799, 0.1831, 0.5842], ["H", "2a", 0.3138, 0.6705, 0.4514], ["H", "2a", 0.369, 0.8562, 0.0094], ["H", "2a", 0.4172, 0.3009, 0.401], ["H", "2a", 0.4658, 0.5221, 0.0851], ["H", "2a", 0.4858, 0.2302, 0.6949], ["H", "2a", 0.4718, 0.9632, 0.4716], ["H", "2a", 0.5081, 0.6028, 0.8176], ["O", "2a", 0.1564, 0.9505, 0.3516], ["O", "2a", 0.22, 0.1395, 0.8679]], "relaxed_in": "r²SCAN+rVV10", "starting_structure": "a measured one from the Crystallography Open Database"}, "ground_state": {"method": "r²SCAN+rVV10", "program": "dft", "energy_above_hull_meV_per_atom": 179, "magnetic_order": "none"}, "notes_on_the_results": {"notes": ["Without the coupling, neither edge is a threefold level that lies clear of the other bands, so no split-off energy is given.", "Spins at the valence edge: the band's two branches lie within 1 meV of each other. Near the zone-boundary point k = (0.5, 0, 0) they have no splitting that is linear in k, or one with a coefficient under 0.05 eV Å.", "Spins at the conduction edge: the band's two branches lie within 1 meV of each other. The edge is a valley away from the k-points at which time reversal makes them meet, so it has no linear coefficient."]}, "run_times": {"this_property": ["r²SCAN single point, 2 runs (66 atoms): 13 s (3×3×3 k-mesh) and 30 s (80 k-points) on 16 vCPUs (Intel Xeon).", "r²SCAN single point with band energies, 2 runs (66 atoms, 3×3×3 k-mesh): 16 s (bands at 27 k-points) and 23 s (bands at 57 k-points) on 16 vCPUs (AMD EPYC).", "r²SCAN+SOC single point with band energies (66 atoms, 3×3×3 k-mesh, with a search for the band edges over many further k-points): 1.8 min on 16 vCPUs (AMD EPYC).", "Together these used 51 vCPU-minutes."]}}